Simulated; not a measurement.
{"film": "amorphous In–Ga oxide (In:Ga = 3:1)", "defect": "a proton", "series": "Protons in whole cells of amorphous In–Ga–Zn oxides, from film to film", "method": "Plane-wave PAW DFT in our DFT code, at the one k-point (¼, ¼, ¼) and at the film's own fixed lattice. r²SCAN found the structures, with the middle of a smooth cutoff at 330 eV in the searches and then at 540 eV. HSE06, DD-PBE0 and HISS are single points at those structures, at 510 eV. DD-PBE0 has 1/ε∞ = 0.255 of exact exchange, by the film's calculated ε∞, and HISS is a double range-separated hybrid. An even number of electrons was relaxed without spin, and then tested for a lower magnetic state in r²SCAN, but not in the hybrids. \"HSE06, relaxed\" has each structure converged again in HSE06. The search alone was at the k-point (½, ½, ½). A site is named by the metals about its O in the perfect film. The proton was relaxed from three starts on every O, and from more on the lower ones, with no anneal of the film. The hydride was relaxed in holes throughout the cell, and again about the lowest. A minimum or a hop wasn't kept if its atoms that move over 0.5 Å are 20 or more, and form a chain across the cell, and so join their own images. A glass can relax for good when it's disturbed. So at low or limiting minima the defect was undone and the film relaxed, and any gain of over 0.05 eV was added back there, and at each minimum that is nearer to that film than to the first. That test can miss a gain, so a low site may still owe some of its depth to one. It can also find a gain that a form hadn't taken, which puts that form too high. At −1, H was also searched throughout the cell as a hydroxyl beside two electrons that metals trap, mostly by drawing two metals together as the O between them made way. That search was at (¼, ¼, ¼), and passed over any form whose undoing left the glass itself lower. Each such form has its own correction for images. It had no hops, so how fast it arises is unknown. Hops between those minima were then tried in rounds, the likeliest to carry the flow first, by nudged elastic bands or from guessed saddles, and each saddle was converged and relaxed down both sides. It gets the lesser of their gains, and lies no lower than either. A converged elastic band also joins its own ends, at its top, and a low one that failed to was run longer, with twice the images. A band can step over a narrow saddle or a gain, or pass through a minimum or a hop that spans the cell, and so may join its ends too low. The search paired only minima whose O lie within 3.5 Å in the perfect film, and tried at most two hops between two O. But the film can shift two O together, so a last stage also allowed pairs whose O lie further apart, and any hop that was guessed to be low. It tried those that were likely to lower the way across, in up to six rounds. The long-range barrier is the top of the lowest way that was found from a site to its own periodic image, over the cell's lowest site, without the zero-point energy. The diffusivity D is that of one defect in equilibrium on the whole periodic network, as the mean of three axes. The search aims at the lowest way in any direction, so D is often that of one channel, which repeats from cell to cell. Rates are from harmonic transition-state theory with quantum modes and no thermal expansion, times Skodje and Truhlar's tunnelling factor for a parabolic barrier. A prefactor is one saddle's rate divided by exp(−barrier/kT), so it includes the zero-point energy, which the barrier leaves out. Every method's rate has r²SCAN's prefactor, in which any other mode within 15 cm⁻¹ of zero counts as 15. The modes are the whole cell's, at the search's settings. A site's share of the time includes its vibrations' free energy, and a rate from the lowest site counts only for that site's share. Only the sites and saddles that matter most were converged at 540 eV, and have their own hybrids and modes. The rest keep the search's energies, moved as those moved on average, though a hybrid can reorder them by a few tenths of an eV. A linear fit of ours, of the hybrids' energies to interatomic distances, then picked any further minima of charge +1 that a hybrid might put under the lowest, and up to three of those were converged too. One was passed over if it lay in another relaxed film, or if its own or a neighbour's undoing showed a gain in r²SCAN, or by that fit one of over half its depth in a hybrid. No value is the fit's. It also picked saddles to converge, where their assumed heights made a hybrid's way across seem too low or too high. A step's free energy is never taken as lower than that of either end. Where unconverged minima more than halved D in that way, the weightiest were converged too. A missed hop would make D too low, and a missed deeper site too high. A real film also has rarer and deeper sites than one cell, and other defects that trap, so fewer defects should move more slowly there. A formation energy has the Fermi level at the same method's conduction edge, with the atoms at rest, counts O from ½O₂ and H from ½H₂, and has Kumagai and Oba's correction for a charge's images, as the mean over the cell's converged structures at that charge. The level is the Fermi level at which the lowest forms that were found at the two charges tie, wherever they lie in the cell. It's counted from that edge, so one in the gap is negative. D at the edge is for the Fermi level at the conduction edge, if the proton freely becomes the cell's lowest hydride or, where that was searched, its lowest hydroxyl beside two trapped electrons, which are assumed not to move. It counts H's own three modes in each. A hydride can in fact hop, which may raise it by several decades where the (+1/−1) level is in the gap, while a lower form at −1 would lower it. In, Ga and Zn count as bonded to O within 2.65, 2.35 and 2.5 Å, and to H within 2.45, 2.2 and 2.25. A bond to O is broken or made if it passes that by 0.15 Å on both sides.", "film's_making": "The film is modelled by 8 cubic, periodic and stoichiometric cells of 180 atoms, with no surface and no hydrogen of their own. A learned potential cooled each from a melt, at 10 K/ps from 1,900 to 700 K, at no pressure. r²SCAN relaxed the cells to zero pressure, though a cube keeps a shear stress of about 1 GPa, and aged them: it put a vacancy (neutral, and +2) or a proton at each O, or a hydride beside each metal atom, relaxed, undid that and relaxed again, and kept any form that was over 0.04 eV lower with no O–O or metal–metal bond. A wider search can still find lower ones. A sputtered or ALD film isn't made so, and its structure may differ.", "known_errors": "In six cells of different compositions, r²SCAN's search went on with more starts at every O and about 70% more hops, but within its limits on which minima it pairs. That moved the barrier by at most 0.04 eV (3%), and D at 300 °C by at most 0.4 of a decade. An anneal by a learned potential, of 32 ps at up to 900 K, then led to a deeper site in two, by 0.12 and 0.18 eV (9 and 15% of the barrier, and about a decade in D), or in all six, by up to 0.5, if changes that span the cell count. In 14 cells the lowest site and the two weightiest saddles were converged again in a cell eight times as large, in r²SCAN at the lower cutoff and with no new search. The heights of 27 saddles moved by 0.12 eV (root mean square; 9% of the mean barrier), and by up to 0.3, while 1 didn't converge. None of those cells was of lowered density. Some of a site's depth in a hybrid may be a gain of the film's that r²SCAN lacks. The remaining tests were of single hops in such films. At the full cutoff and with opposite finite differences, 12 hops' r²SCAN prefactors moved by 0.08 of a decade (root mean square; 20%), but the harmonic approximation itself wasn't tested. At the same structures, 31 r²SCAN barriers differed in VASP by 0.05 eV (root mean square; 6%). Against the RPA at the same structures, 36 barriers of defects with H were on average 12% lower in r²SCAN, and 7 to 8% in HSE06 and DD-PBE0, while HISS's scattered by 12%. For 24 of bare vacancies, the root mean square difference was 5% in HSE06 and DD-PBE0, 10% in r²SCAN and 14% in HISS.", "lab_check": "For H⁺ in crystalline In₂O₃, HSE06's diffusivity at 450 °C was 6 times the measured one, within our bar of 30 times, but its activation energy was 44% (0.21 eV) too high, which misses our bar of 25%. In amorphous InGaZnO₄, HSE06's diffusivity (a geometric mean of eight cells) was off from four measured ones by a factor of 12 (from the logarithms' root mean square), within the bar of 30, being about 12 times too low at 100 °C and 19 times too high at 400. Its activation energy was 54% (0.44 eV) over the slope through those four, which misses the bar of 25%, and the other methods' were 46 to 68% over. The search was widened after the first comparison, in which HSE06 had a factor of 14 and 61%. The four are from one study, by way of a later paper's figure, of films rich in H whose ratio we took to be 1:1:1, and don't lie on one line: deuterium's slope up to 200 °C is 0.89 eV, and H's from 300 °C is 1.29. In crystalline ZnO, where we set no bar as measured slopes disagree, HSE06's diffusivity at 300 °C was about 85 times two measured ones, which traps may lower. Models of films' anneals and transistors' drift that were built on like calculations have missed their tests against measurements.", "cell": {"name": "cell 8", "atoms": "In54 Ga18 O108", "side_Å": 13.25, "film's_density_g/cm³": 6.51, "defects_per_cm³": "4e+20"}, "search": "480 relaxations and 461 tried hops (13 of them in the last stage) gave 351 minima and 355 saddles that were kept. Of those, 2 sites and 18 tops were converged at 540 eV and kept, which in r²SCAN at 300 °C have 100% of the defect's time and 87% of the resistance. The main ones are given.", "lowest_sites": [{"site": "O 85 (In2Ga)", "hydrogen": [{"nearest_O_Å": 0.97, "next_O_Å": 2.29, "between_those_O_Å": 3.16, "nearest_O's_metals": "Ga at 1.99 Å (5 O), In at 2.24 Å (6 O), In at 2.55 Å (6 O)", "Bader_charge_e": 0.6}], "film's_change": {"furthest_move": "O by 0.36 Å"}, "over_the_lowest_eV": {"r²SCAN": 0.0, "HSE06": 0.0, "DD-PBE0": 0.0, "HISS": 0.01, "HSE06, relaxed": 0.0}, "share_of_the_defect's_time_in_r²SCAN": {"100 °C": "88%", "400 °C": "71%"}}, {"site": "O 85 (In2Ga)", "hydrogen": [{"nearest_O_Å": 0.969, "next_O_Å": 2.3, "between_those_O_Å": 3.16, "nearest_O's_metals": "Ga at 1.99 Å (5 O), In at 2.25 Å (6 O), In at 2.54 Å (6 O)", "Bader_charge_e": 0.6}], "film's_change": {"furthest_move": "O by 0.65 Å", "move_over_0.5_Å": "2 O", "bonds_broken": "2 In–O", "bonds_made": "2 In–O"}, "over_the_lowest_eV": {"r²SCAN": 0.07, "HSE06": 0.03, "DD-PBE0": 0.03, "HISS": 0.0, "HSE06, relaxed": 0.02}, "share_of_the_defect's_time_in_r²SCAN": {"100 °C": "12%", "400 °C": "29%"}}], "lowest_way_across_in_r²SCAN": {"steps": 24, "sites": "O 99 (InGa2), O 119 (In2Ga), O 72 (In2Ga), O 111 (In3), O 136 (In2Ga), O 154 (In2Ga), O 162 (InGa), O 110 (In3), O 138 (In4), O 86 (In3Ga), O 146 (In3Ga), O 99 (InGa2)"}, "limiting_steps": [{"step": "the proton turns on its O", "top": "a saddle", "sites": ["In2Ga"], "H_moves_Å": 1.12, "film's_change": {"furthest_move": "O by 0.31 Å"}, "hydrogen": [{"nearest_O_Å": 0.968, "next_O_Å": 2.0, "between_those_O_Å": 2.8, "nearest_O's_metals": "Ga at 1.91 Å (5 O), In at 2.19 Å (5 O)", "Bader_charge_e": 0.57}], "atoms_within_3.5_Å_of_the_moving_H_xyz": "H 0.00 0.00 0.00; O -0.13 -0.88 0.37; O -0.49 1.02 -1.64; Ga 0.99 -1.81 -0.88; O 1.49 1.59 0.58; In -0.41 2.24 -0.02; O 2.00 -0.26 -1.78; In -0.52 -0.97 2.52; In -1.77 -0.50 -2.17; O -0.09 -1.81 -2.39; O -1.20 1.01 2.72; In 2.55 0.32 1.91; O 1.58 -1.48 2.39; O -2.42 -2.28 -0.76; In 0.97 0.83 -3.22", "imaginary_wavenumber_cm⁻¹": 406, "over_the_lowest_site_eV": {"r²SCAN": 1.41, "HSE06": 1.38, "DD-PBE0": 1.38, "HISS": 1.43, "HSE06, relaxed": 1.36}, "prefactor_from_r²SCAN's_lowest_site_THz": {"100 °C": 3.9, "200 °C": 4.1, "300 °C": 4.1, "400 °C": 4.2}, "share_of_the_network's_resistance_in_r²SCAN": {"100 °C": "20%", "400 °C": "5%"}}, {"step": "the proton moves to another O", "top": "a saddle", "sites": ["In2Ga", "In3Ga"], "H_moves_Å": 1.9, "film's_change": {"furthest_move": "O by 0.46 Å", "bonds_broken": "2 In–O and 1 Ga–O", "bonds_made": "1 Ga–O"}, "hydrogen": [{"nearest_O_Å": 1.115, "next_O_Å": 1.39, "between_those_O_Å": 2.47, "nearest_O's_metals": "Ga at 1.85 Å (4 O), In at 2.17 Å (6 O), In at 2.43 Å (6 O)", "Bader_charge_e": 0.62}], "atoms_within_3.5_Å_of_the_moving_H_xyz": "H 0.00 0.00 0.00; O -0.03 -1.11 0.08; O -0.01 1.33 0.41; Ga 0.28 -0.91 1.89; In -1.97 1.66 -0.08; O -2.64 -0.32 0.18; In 1.31 -1.94 -1.41; O 0.25 -0.61 -2.70; O 1.41 0.38 2.56; O 2.92 -0.95 -0.39; In -2.10 -2.22 -0.57; In 1.44 2.43 1.51; O -1.21 -0.75 2.94; O 2.24 1.78 -1.89", "over_the_lowest_site_eV": {"r²SCAN": 1.51, "HSE06": 1.56, "DD-PBE0": 1.56, "HISS": 1.71, "HSE06, relaxed": 1.53}, "share_of_the_network's_resistance_in_r²SCAN": {"100 °C": "16%", "400 °C": "11%"}}, {"step": "the proton moves to another O, with its O–H bond whole at the top", "top": "a saddle", "sites": ["In3Ga", "InGa2"], "H_moves_Å": 2.05, "film's_change": {"furthest_move": "In by 0.68 Å", "move_over_0.5_Å": "1 In and 1 Ga", "bonds_made": "1 In–O and 1 Ga–O"}, "hydrogen": [{"nearest_O_Å": 0.976, "next_O_Å": 1.85, "between_those_O_Å": 2.52, "nearest_O's_metals": "Ga at 1.90 Å (4 O), Ga at 1.99 Å (5 O), In at 2.46 Å (6 O)", "Bader_charge_e": 0.58}], "atoms_within_3.5_Å_of_the_moving_H_xyz": "H 0.00 0.00 0.00; O -0.58 -0.67 0.41; O 1.42 0.80 0.86; Ga 0.03 -2.08 -0.71; Ga 0.42 -0.55 2.13; O -1.21 1.22 -1.44; In 0.60 2.23 -0.41; O 0.53 -1.18 -2.23; In -2.36 1.03 0.45; O -0.98 2.43 1.04; O -0.62 0.54 3.22; O 1.44 1.92 -2.33; In -0.23 0.57 -3.31; O 1.49 -3.02 -0.16; O -0.28 -2.38 2.41; O 2.16 -1.19 2.42", "imaginary_wavenumber_cm⁻¹": 138, "over_the_lowest_site_eV": {"r²SCAN": 1.45, "HSE06": 1.43, "DD-PBE0": 1.44, "HISS": 1.54, "HSE06, relaxed": 1.44}, "prefactor_from_r²SCAN's_lowest_site_THz": {"100 °C": 1.9, "200 °C": 2.1, "300 °C": 2.1, "400 °C": 2.1}, "share_of_the_network's_resistance_in_r²SCAN": {"100 °C": "12%", "400 °C": "12%"}, "sets_the_barrier_in": ["r²SCAN", "HSE06", "DD-PBE0", "HSE06, relaxed"]}, {"step": "the proton moves to another O", "top": "a saddle", "sites": ["In2Ga", "In3"], "H_moves_Å": 2.47, "film's_change": {"furthest_move": "O by 0.66 Å", "move_over_0.5_Å": "2 O and 1 In", "bonds_made": "2 In–O and 1 Ga–O"}, "hydrogen": [{"nearest_O_Å": 1.169, "next_O_Å": 1.26, "between_those_O_Å": 2.41, "nearest_O's_metals": "Ga at 1.85 Å (4 O), In at 2.14 Å (5 O), In at 2.61 Å (6 O)", "Bader_charge_e": 0.59}], "atoms_within_3.5_Å_of_the_moving_H_xyz": "H 0.00 0.00 0.00; O 1.12 0.08 -0.33; O -1.15 -0.45 0.29; Ga 1.45 -1.62 0.33; In -0.37 -0.92 -2.22; In -0.76 -0.19 2.35; In -2.08 1.34 -0.33; O -0.98 1.08 -2.16; O -1.11 1.96 1.58; O 0.72 -1.80 1.98; O 0.69 -2.53 -1.21; In 2.39 1.73 -0.82; O 0.78 3.12 -0.78; O 1.48 1.27 2.89", "over_the_lowest_site_eV": {"r²SCAN": 1.38, "HSE06": 1.4, "DD-PBE0": 1.42, "HISS": 1.58, "HSE06, relaxed": 1.39}, "share_of_the_network's_resistance_in_r²SCAN": {"100 °C": "0%", "400 °C": "2%"}, "sets_the_barrier_in": ["HISS"]}], "long-range_barrier_eV": {"r²SCAN": 1.45, "HSE06": 1.44, "DD-PBE0": 1.44, "HISS": 1.58, "HSE06, relaxed": 1.44}, "its_range_across_methods": {"eV": 0.15, "percent_of_their_mean": 10}, "that_barrier_plus_the_lowest_site's_formation_energy_eV": {"r²SCAN": -0.24, "HSE06": -0.14, "DD-PBE0": 0.18, "HISS": 0.25, "HSE06, relaxed": -0.11}, "level_(+1/−1)_between_the_lowest_forms,_with_H⁻_alone_at_−1,_from_the_conduction_edge_eV": {"r²SCAN": 1.57, "HSE06": 1.44, "DD-PBE0": 1.12, "HISS": 1.11, "HSE06, relaxed": 1.4}, "that_level_with_the_lower_of_H⁻_and_a_hydroxyl_beside_two_trapped_electrons_eV": {"r²SCAN": 1.02, "HSE06": 0.81, "DD-PBE0": 0.5, "HISS": 0.53, "HSE06, relaxed": 0.77}, "methods_agree_on_that_one's_sign": true, "note_on_it": "In r²SCAN it rests on a shallow trap, whose electrons the band may take in a larger cell.", "diffusivity": {"100 °C": {"log10_of_D_in_cm²/s": {"r²SCAN": -20.4, "HSE06": -20.6, "DD-PBE0": -20.7, "HISS": -22.4, "HSE06, relaxed": -20.3}, "range_in_decades": 2.1, "log10_of_D_at_the_edge": "the same", "proton's_over_deuteron's_in_r²SCAN": 2.0}, "200 °C": {"log10_of_D_in_cm²/s": {"r²SCAN": -16.4, "HSE06": -16.6, "DD-PBE0": -16.7, "HISS": -18.0, "HSE06, relaxed": -16.4}, "range_in_decades": 1.7, "log10_of_D_at_the_edge": "the same", "proton's_over_deuteron's_in_r²SCAN": 1.8}, "300 °C": {"log10_of_D_in_cm²/s": {"r²SCAN": -13.8, "HSE06": -14.0, "DD-PBE0": -14.0, "HISS": -15.2, "HSE06, relaxed": -13.8}, "range_in_decades": 1.4, "log10_of_D_at_the_edge": "the same", "proton's_over_deuteron's_in_r²SCAN": 1.7}, "400 °C": {"log10_of_D_in_cm²/s": {"r²SCAN": -11.9, "HSE06": -12.1, "DD-PBE0": -12.2, "HISS": -13.2, "HSE06, relaxed": -12.0}, "range_in_decades": 1.2, "log10_of_D_at_the_edge": "the same", "proton's_over_deuteron's_in_r²SCAN": 1.6}}, "Arrhenius_fit_of_D": {"activation_energy_eV": {"r²SCAN": 1.41, "HSE06": 1.41, "DD-PBE0": 1.42, "HISS": 1.54, "HSE06, relaxed": 1.38}, "log10_of_D0_in_cm²/s": {"r²SCAN": -1.3, "HSE06": -1.6, "DD-PBE0": -1.6, "HISS": -1.6, "HSE06, relaxed": -1.7}}, "notes": ["The defect was undone at 84 minima of charge +1, and the film gained under 0.05 eV at each.", "At 5 of these sites and saddles the modes failed, or didn't suit a minimum or a saddle, so the others' stand in."], "run_times": ["rough r²SCAN relaxations of a search, in our DFT code, 80 runs (180 atoms): 41 to 521 s each on 4 vCPUs (AMD EPYC, Intel Xeon).", "rough r²SCAN searches for saddles, from guesses or nudged elastic bands, with their descents, in our DFT code, 244 runs (181 atoms): 154 to 4,669 s each on 4 vCPUs (AMD EPYC, Intel Xeon).", "rough r²SCAN searches for saddles, from guesses or nudged elastic bands, with their descents, in our DFT code, 13 runs (181 atoms): 146 to 718 s each on 8 vCPUs (AMD EPYC, Intel Xeon).", "rough r²SCAN relaxations of a search, in our DFT code, 10 runs (180 atoms): 29 to 120 s each on 8 vCPUs (AMD EPYC, Intel Xeon).", "r²SCAN relaxation and single point, in our DFT code, 2 runs (181 atoms): 227 to 241 s each on 8 vCPUs (AMD EPYC).", "single points in HSE06, DD-PBE0, HISS, with the search for lower states, in our DFT code, 20 runs (181 atoms): 41 to 59 s each on one H100.", "HSE06 relaxation and single point, in our DFT code, 2 runs (181 atoms): 23 to 32 s each on one H100.", "the whole cell's rough r²SCAN force constants, by finite differences, in our DFT code, 20 runs (181 atoms): 148 to 323 s each on one H100.", "r²SCAN saddle search and single point, in our DFT code, 18 runs (181 atoms): 225 to 766 s each on 8 vCPUs (AMD EPYC, Intel Xeon).", "HSE06 saddle search and single point, in our DFT code, 18 runs (181 atoms): 32 to 80 s each on one H100.", "the molecule H₂ in each method, in our DFT code (2 atoms): 44 s on one H200."]}